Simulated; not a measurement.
{"formula": "MnFe3S4", "space_group": "P-43m", "property": "electric field gradients and quadrupole couplings", "method": {"name": "r²SCAN", "program": "dft", "known_error": "In our tests on 74 crystals, none a known magnet or with a U, 83 quadrupole couplings lay typically 10% from the measured ones, but small ones can be far off, and in four salts with nearly degenerate d orbitals Fe's Mössbauer splittings were mostly 1.6 to 3 times too large."}, "notes": ["The gradients are for atoms at rest. Vzz is the tensor's principal value of largest size. A coupling is the size of eQVzz/h, for the isotope's tabulated quadrupole moment Q (Stone, IAEA, INDC(NDS)-0833, 2021).", "The remaining notes are on the crystal's structure and ground state.", "r²SCAN's large moments can open a gap in a chalcogenide or pnictide of Fe, Co or Ni that is really a metal, as FeSe is, though a real gap may also be over twice as wide.", "r²SCAN can choose the wrong magnetic order, or give one to a crystal that really has none."], "caution": "The crystal's structure or ground state is in some doubt; see the notes after the results.", "values": {"sites": {"Mn": {"Vzz_1e21_V_per_m2": 2.0, "asymmetry": 0.23, "isotope": "55Mn", "quadrupole_coupling_size_MHz": 16.0, "highest_NQR_line_MHz": 4.74}, "Fe": {"Vzz_1e21_V_per_m2": 9.73, "asymmetry": 0.22}, "S": {"Vzz_1e21_V_per_m2": -1.63, "asymmetry": 0.15, "isotope": "33S", "quadrupole_coupling_size_MHz": 2.74, "highest_NQR_line_MHz": 1.38}}}, "structure": {"cell": {"a": 5.416}, "sites": [["Mn", "1a", 0, 0, 0], ["Fe", "3d", 0.5, 0, 0], ["S", "4e", 0.2438, 0.2438, 0.2438]], "relaxed_in": "r²SCAN", "starting_structure": "a calculated one from the Alexandria database"}, "ground_state": {"method": "r²SCAN", "program": "dft", "energy_above_hull_meV_per_atom": 98, "magnetic_order": "antiferromagnetic"}, "notes_on_the_results": {"notes": ["By Löwdin's projections, S's p orbital along the axis of Vzz holds 1.63 electrons, and the two across it 1.60 each on average. These counts move charge from anions to cations, so they compare only between sites with like neighbours, and to about 0.03 electron. In our tests an imbalance of under 0.2 electron followed the gradient poorly.", "The gradients are those of the magnetic state, whose order, uneven filling of the orbitals or slight distortion can give a site a gradient or an asymmetry that the structure's symmetry forbids. Where it makes a site's atoms differ, the largest is given. Vzz runs from −1.63 to +1.07 at S. An NQR line leaves out the hyperfine field of that order, which would split it.", "The remaining notes are on the crystal's structure and ground state.", "In its magnetic order, a distortion strains the crystal by up to 2.0% and shifts atoms by up to 0.03 Å, which is averaged out in the structure that is given."]}, "run_times": {"this_property": ["r²SCAN single point with electric field gradients (16 atoms, 144 k-points, spin-polarised): 62 s on 16 vCPUs (Intel Xeon).", "r²SCAN single point (16 atoms, 144 k-points, spin-polarised): 59 s on 16 vCPUs (Intel Xeon).", "Together these used 32 vCPU-minutes."]}}